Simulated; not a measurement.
{"formula": "Nb5Rh", "space_group": "Cmmm", "property": "optical response and colour of a metal", "method": {"name": "r²SCAN", "program": "dft", "known_error": "In our tests on 21 metals, its reflectance near 633 nm missed the measured one by 4 percentage points in the median, but by 19 to 28 in copper, TiN and AuAl₂, and in an earlier test by 38 in VN."}, "notes": ["The spectrum is that of independent particles, without local fields or spin–orbit coupling. The free electrons' damping isn't calculated, but taken as 0.1 eV. The transitions between bands are smeared by 0.1 eV, and their lifetimes, which would smooth peaks and dips, are left out.", "A reflectance is a flat surface's at normal incidence, and the colour is that of its mirror reflection in daylight. They and ε are means over polarisations. The film is free-standing and has that mean ε, and the sunlight is AM1.5G. The sphere is far smaller than the wavelength, and a value for a range is a mean over photon energy.", "The lowest plasmon is taken as the first energy at which ε₁ rises through zero with an ε₂ under 2, or under 5 if that zero is sharp. The strongest peak of energy loss can lie far higher. Over 8 eV ε₁ often grazes zero, so the plasmon can be many eV wide, and another zero could have counted. Its energy hasn't been tested against measurement."], "structure": {"cell": {"a": 4.622, "b": 13.671, "c": 3.264}, "sites": [["Nb", "2a", 0, 0, 0], ["Nb", "4i", 0, 0.3356, 0], ["Nb", "4j", 0, 0.1641, 0.5], ["Rh", "2c", 0.5, 0, 0.5]], "relaxed_in": "r²SCAN", "starting_structure": "a calculated one from the Alexandria database"}, "values": {"unscreened_plasma_energy_of_free_electrons_eV": 5.79, "least_unscreened_plasma_energy_over_polarisations_eV": 5.5, "polarisation_of_plasmon_and_onset": "along c", "lowest_plasmon_eV": 10.93, "interband_onset_eV": null, "reflectance_percent": {"450 nm": 59, "550 nm": 67, "633 nm": 71, "650 nm": 71}, "permittivity_at_633_nm": {"ε1": -16, "ε2": 30}, "interband_ε2": {"0.5 eV": 105, "0.75 eV": 77, "1 eV": 61, "1.25 eV": 59, "1.5 eV": 50, "2 eV": 28, "3 eV": 16, "5 eV": 16}, "plasmonic_quality_−ε1/ε2_at_633_nm": 0.55, "colour_CIELAB": {"L*": 85, "a*": 1, "b*": 7, "C*": 7}, "sunlight_absorbed_by_an_opaque_piece_percent": 30, "daylight_through_a_10_nm_film_percent": 17, "width_of_hyperbolic_range_eV": 0.0, "absorption_of_a_small_sphere_in_water_um2_per_um3": {"400 to 700 nm": 12, "700 to 1350 nm": 2.6}, "mean_interband_ε2_from_800_to_2500_nm": 67}, "ground_state": {"method": "r²SCAN", "program": "dft", "energy_above_hull_meV_per_atom": 25, "magnetic_order": "none"}, "notes_on_the_results": {"notes": ["The free electrons' plasma energy is 5.79 eV (5.7 along a, 5.5 along b and 6.1 along c). The plasmon is given for light polarised along c, where the crystal conducts best. With the transitions between bands, the lowest plasmon lies at 10.93 eV, where that polarisation's ε₁ rises through zero and ε₂, with the free electrons' part, is 1.3.", "For light polarised along c, the ε₂ of the transitions between bands is already over 1 at 0.3 eV, the lowest energy that is looked at, so no onset is given. A clear window, in which it stays under 1 just above the plasmon, is looked for only where the plasmon lies under 5 eV.", "At 633 nm, depending on the polarisation, it reflects 68% along a, 69% along b and 75% along c, a contrast of 7 points.", "The absorption of a small sphere of it in water has no strong, clear peak between 0.5 and 5 eV, but rises to 32 μm² per μm³ by 5 eV. The sphere's plasmon needs ε₁ near −3.5 and a small ε₂.", "From 3.10 eV to 4.10 eV, ε₁ is negative for one polarisation and positive for another. But to count as hyperbolic it has to be larger in size than ε₂ in both, and no such range is 0.05 eV wide. Within that stretch it comes nearest at 3.72 eV, where ε is 1.8 + 17i along a, −4.4 + 17i along b and −4.4 + 14i along c."]}, "run_times": {"this_property": ["r²SCAN single point with independent-particle optics (6 atoms, 560 k-points, 62 empty bands): 22 min on 4 vCPUs (AMD EPYC)."]}}